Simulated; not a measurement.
{"formula": "ErCoSi", "space_group": "Pnma", "property": "surface energy and work function", "of": {"face": "(0 0 1)", "termination": "Er, with Si at 1.39 Å beneath it as cut"}, "method": {"name": "r²SCAN on a slab", "program": "our DFT code", "known_error": "In our r²SCAN tests on four faces of Fe and Ni, work functions were 0.25 to 1.0 eV too low, and Fe's mean surface energy matched measurement; other magnets' are untested."}, "notes": ["The slab was started in the crystal's magnetic order, and no other was tried at the face.", "The surface stress is rough: in our test on one face of a metal, it went from 0.8 to 1.9 N/m with the mesh and the thickness.", "The moments are sizes, for each element's outermost atoms, however deep those lie. Each is within a sphere whose radius is about 0.4 of its atom's shortest bond, so a change in that bond at the face changes the value by that alone.", "The cut isn't flat, but goes round some atoms.", "The cut breaks 21.2 Er–Co (2.86 to 3.36 Å), 21.2 Er–Er (3.38 to 3.49 Å), 21.2 Er–Si (2.91 to 3.00 Å) and 7.1 Co–Si (2.47 Å) bonds per nm², for the two new faces together.", "The slab is bare and stoichiometric. A learned potential (PET-OMat) chose its cut and starting positions, from which r²SCAN relaxed it. A reconstruction may have been missed, and no other thickness was tried.", "The remaining notes are on the crystal's structure and ground state.", "A real form can lie above another if it is made at high pressure or temperature. DFT can also misrank two forms, as r²SCAN puts rutile above anatase, and hcp Co above bcc.", "Er is calculated as trivalent, with its 4f electrons held in the core, so their moment and levels are left out. Its PAW file is pslibrary's, regenerated with an added f projector that was set by agreement with VASP.", "r²SCAN puts the magnetic metals Cr, Fe and Co too low in energy beside many of their compounds, so one that has been made can seem unstable, most of all where that element is among its competing phases.", "r²SCAN can give a metal moments that are too large, or that the real one lacks, and can choose the wrong order."], "caution": "The crystal's structure or ground state is in some doubt; see the notes after the results.", "structure": {"cell": {"a": 6.807, "b": 4.165, "c": 6.856}, "sites": [["Er", "4c", 0.019, 0.25, 0.1929], ["Co", "4c", 0.3473, 0.25, 0.9322], ["Si", "4c", 0.1957, 0.25, 0.6042]], "relaxed_in": "r²SCAN", "starting_structure": "a calculated one from the Materials Project", "slab": {"atoms": 24, "thickness_A": 13.7, "surface_cell": {"a": 4.17, "b": 6.81, "gamma": 90.0}}}, "values": {"surface_energy_J_per_m2": 1.89, "work_function_eV": 2.3, "tensile_surface_stress_averaged_over_directions_N_per_m": 1.1, "outer_atoms_move_out_from_slab_middle_A": {"Er": -0.39}, "moment_within_spheres_of_topmost_atoms_μB": {"Co": 0.12}, "their_moment_within_spheres_in_the_crystal_μB": {"Co": 0.96}}, "ground_state": {"method": "r²SCAN", "program": "our DFT code", "energy_above_hull_meV_per_atom": 17, "magnetic_order_without_4f_moments": "antiferromagnetic"}, "notes_on_the_results": {"notes": ["Another cut of this face gives 1.86 J/m².", "The remaining notes are on the crystal's structure and ground state.", "The crystal lies 17 meV per atom above another structure of this formula, one built by analogy with a form of TbCoSi, in space group P4/nmm."]}, "run_times": {"this_property": ["The learned potential PET-OMat, first guess at the structure, which DFT may not use (12 atoms): 8 s on 4 vCPUs (AMD EPYC).", "The learned potential PET-OMat, screening and relaxations of candidate slabs, 3 runs (at most 96 atoms): from 35 s (1 face) to 3.5 min (14 faces) on 16 vCPUs (AMD EPYC), summing to 5.0 min.", "Our DFT code, r²SCAN relaxation in a fixed cell, 6 runs (spin-polarised, cell with vacuum): from 60 s to 3.2 min (both of those: 24 atoms, 54 k-points, 5 steps) on 16 vCPUs (AMD EPYC), summing to 13 min.", "Our DFT code, r²SCAN single point, 8 runs (spin-polarised): from 48 s (12 atoms, 1,040 k-points) to 3.7 min (24 atoms, 104 k-points, cell with vacuum) on 16 vCPUs (AMD EPYC), summing to 16 min.", "Together these used 9.0 vCPU-hours.", "These runs were for 5 cuts of its faces together."]}}